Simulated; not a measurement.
{"formula": "CeCd11", "space_group": "Pm-3m", "property": "relaxed structure and formation energy", "method": {"name": "r²SCAN", "program": "dft", "known_error": "On alloys and other crystals with few anions or none in our tests, it missed measured formation enthalpies by 0.05 eV per atom and volumes by 1.5% on average. Its competing phases and elements may have used any of our builds. Put on one zero, their energies agreed within 0.13 meV per atom in nine of ten, but about one magnetic run in fifty ended in another state."}, "notes": ["A learned potential took the relaxation's first steps, and DFT finished it. No distortion of lower symmetry was looked for, except any that an order of spins or orbitals brings, so the crystal may be unstable against one.", "The hull is built from a list of measured and predicted phases of these elements, in the same method. Most of those were relaxed by a learned potential and then loosely by DFT, which in a few left the potential's cell as it was.", "The states at the Fermi level are averaged over about 0.1 eV.", "A label such as Cd1 counts that element's sites, in the structure's order.", "The formation energy is relative to fcc Ce and hcp Cd.", "r²SCAN leaves the 4f electron of trivalent Ce at the Fermi level, which can make an insulator a metal. A partly filled 4f shell has several states in r²SCAN, and a calculation can end in one that is up to 0.1 eV per atom above the lowest.", "r²SCAN can give a metal moments that are too large, or that the real one lacks, and can choose the wrong order.", "The moment on Ce is the spin alone, without the orbital moment, which opposes the spin and is usually larger."], "caution": "Some of these results are doubtful; see the notes after them.", "values": {"formation_energy_eV_per_atom": -0.183, "energy_above_hull_meV_per_atom": 0, "cohesive_energy_eV_per_atom": 1.5, "band_gap_eV": 0.0, "states_at_fermi_level_per_eV_per_atom": 0.3, "unenhanced_sommerfeld_coefficient_mJ_per_K2_per_mol_of_atoms": 0.7, "density_g_per_cm3": 8.38, "volume_Å3_per_atom": 22.73, "magnetic_order": "ferromagnetic", "kind_of_order_is_decided_in_this_method": false, "net_moment_μB_per_formula_unit": 1.11, "dimensions_of_bonding": 3, "is_polar": false, "nearest_neighbours_Å": {"Cd–Cd": 2.89, "Ce–Cd": 3.53}, "neighbours": {"Ce": "20 Cd (4 at 3.53, 8 at 3.54 and 8 at 3.82 Å)", "Cd1": "12 Cd at 3.09 Å [cuboctahedron]", "Cd2": "9 Cd (3 at 2.89, 3 at 2.94 and 3 at 3.52 Å) and 3 Ce at 3.82 Å", "Cd3": "11 Cd (4 at 2.98, 5 at 3.09 and 2 at 3.52 Å) and 1 Ce at 3.53 Å", "Cd4": "8 Cd (2 at 2.89, 2 at 2.90 and 4 at 2.98 Å) and 2 Ce at 3.54 Å"}, "lowest_mixture_of_other_formulas": [{"formula": "CeCd12", "space_group": "I4/mmm", "share_of_atoms": 0.774, "formation_energy_eV_per_atom": -0.14, "structure_is_from": "Alexandria"}, {"formula": "Ce2Cd17", "space_group": "R-3m", "share_of_atoms": 0.226, "formation_energy_eV_per_atom": -0.189, "structure_is_by_analogy": true}], "energy_above_that_mixture_meV_per_atom": -32}, "structure": {"cell": {"a": 9.354}, "sites": [["Ce", "3c", 0, 0.5, 0.5], ["Cd", "1a", 0, 0, 0], ["Cd", "8g", 0.343, 0.343, 0.343], ["Cd", "12i", 0, 0.2335, 0.2335], ["Cd", "12j", 0.5, 0.1548, 0.1548]], "relaxed_in": "r²SCAN", "before_relaxation": {"source": "a calculated one from the Materials Project", "space_group": "Pm-3m", "cell": {"a": 9.365}, "sites": [["Ce", "3c", 0, 0.5, 0.5], ["Cd", "1a", 0, 0, 0], ["Cd", "8g", 0.3426, 0.3426, 0.3426], ["Cd", "12i", 0, 0.2338, 0.2338], ["Cd", "12j", 0.5, 0.1548, 0.1548]]}}, "notes_on_the_results": {"notes": ["One compound that might be among its lowest competing phases, Ce₂Cd₁₇ (from the Materials Project, space group P6_3/mmc, with 38 atoms in its primitive cell), went uncalculated, so the energy above the hull may be too low.", "Learned potentials relaxed some other structures of this formula and put them higher, and DFT didn't calculate them, so one may still be lower. The nearest is in space group I4_1/amd, and is estimated to lie about 30 meV per atom higher.", "The relaxed crystal is itself among the listed phases, one from the Materials Project, and the Materials Project or the COD lists a sample in its space group.", "The magnetic order is undecided, since the states that were compared may fill their orbitals differently."]}, "run_times": {"relaxation_and_ground_state": ["The learned potential PET-MAD, first guess at the structure, which DFT may not use (36 atoms): 13 s on 4 vCPUs (AMD EPYC).", "r²SCAN single point, 5 runs (spin-polarised): from 1.7 min (36 atoms, 3×3×3 k-mesh) to 84 min (72 atoms, 54 k-points, light settings) on 16 vCPUs (Intel Xeon), summing to 1.7 h.", "r²SCAN single point, 3 runs (36 atoms, spin-polarised): from 2.2 min (54 k-points, light settings) to 32 min (108 k-points) on 32 vCPUs (Intel Xeon), summing to 44 min.", "r²SCAN relaxation (36 atoms, 54 k-points, spin-polarised, 5 steps): 7.1 min on 16 vCPUs (Intel Xeon).", "r²SCAN single point (36 atoms, 54 k-points, light settings): 35 s on 4 vCPUs (Intel Xeon).", "r²SCAN single point with band energies (36 atoms, 108 k-points, bands at 19 k-points, spin-polarised): 19 min on 16 vCPUs (Intel Xeon).", "r²SCAN single point with band energies (36 atoms, 108 k-points, bands at 19 k-points, spin-polarised): 12 min on 32 vCPUs (Intel Xeon).", "Together these used 64 vCPU-hours."]}}